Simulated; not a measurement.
{"formula": "TiVO4", "space_group": "P2_1/c", "property": "effective masses", "method": {"name": "r²SCAN+U without spin–orbit coupling or phonons, as the bare bands' conductivity masses, averaged over each edge's carriers at 300 K", "program": "The DFT code and BoltzTraP2 26.3.1"}, "notes": ["A carrier's mass is the harmonic mean over directions.", "The distance to the next band is the least at one k-point, among the states within 0.1 eV of the edge.", "The moments are held in their order, which a real crystal may have lost at 300 K. Another order, even of nearly the same energy, can halve or double a heavy mass.", "Values are capped at 50 mₑ. A heavier mass is only rough, and the interpolation's noise can make it far too light.", "These masses can depend strongly on the U, and with the same U two codes differed by a quarter in one of our tests. Real carriers in such a crystal may hop as small polarons, which are left out.", "The remaining notes are on the crystal's structure and ground state.", "r²SCAN+U can choose the wrong magnetic order, or give one to a crystal that really has none.", "A U can give moments to a compound with one d electron that really has none, as it does the metal SrVO₃, and VO₂, whose ions really pair."], "caution": "Some of these results are doubtful; see the notes after them.", "structure": {"cell": {"a": 5.413, "b": 4.524, "c": 5.413, "beta": 113.52}, "sites": [["Ti", "2a", 0, 0, 0], ["V", "2d", 0.5, 0, 0.5], ["O", "4e", 0.1523, 0.1946, 0.3472], ["O", "4e", 0.3525, 0.705, 0.6488]], "relaxed_in": "r²SCAN+U (U = 1.4 eV on Ti and 1 eV on V)", "starting_structure": "a calculated one from the Alexandria database"}, "values": {"electron_mass_mₑ": 1.3, "electron_masses_by_direction_mₑ": {"along c": 0.53, "along b": 2.2, "normal to the bc plane": "over 50"}, "electron_density_of_states_mass_mₑ": 2.3, "effective_density_of_conduction_states_at_300_K_per_cm3": 8.9e+19, "distance_to_the_next_conduction_band_of_its_spin_eV": 0.29, "hole_mass_mₑ": 6.8, "hole_masses_by_direction_mₑ": {"at 3° from c": 4.2, "along b": 5.7, "at 3° from the normal to the bc plane": 40}, "hole_density_of_states_mass_mₑ": 21, "effective_density_of_valence_states_at_300_K_per_cm3": 2.4e+21, "distance_to_the_next_valence_band_of_its_spin_eV": 0.0}, "ground_state": {"method": "r²SCAN+U", "program": "dft", "energy_above_hull_meV_per_atom": 20, "magnetic_order": "antiferromagnetic"}, "notes_on_the_results": {"notes": ["Electrons: 0.53 mₑ along c, 2.19 along b and 140 normal to the bc plane, with a harmonic mean of 1.28. Their density-of-states mass, with all bands and valleys, is 2.33 mₑ. At the edge's own wavevector, the next band of its spin lies 0.35 eV higher. Among the states within 0.1 eV of the edge, that vertical distance falls to about 0.29 eV.", "The gap of these bands, 0.79 eV, is well under HSE06's, 2.29, but HSE06 can overstate the gaps of such compounds, so either may be the nearer.", "The magnetic cell is twice as large as the crystal's primitive cell. That folds the bands, so the next band can be the same one, brought from another wavevector.", "The remaining notes are on the crystal's structure and ground state.", "Another structure of this formula, one from Alexandria in space group C2/m, lies 15 meV per atom below the crystal."], "on_the_method": {"known_error": "We have no test on magnets or on bands as narrow as its holes', whose masses depend strongly on the functional and the U, and whose real carriers often hop as small polarons."}}, "run_times": {"this_property": ["r²SCAN+U single point with band energies, 6 runs (24 atoms, 168 k-points, spin-polarised): from 20 s (bands at 1 k-point) to 80 s (bands at 320 k-points) on 16 vCPUs (AMD EPYC), summing to 5.5 min.", "BoltzTraP2, band interpolation and Boltzmann transport (24 atoms, 10 bands, 592 irreducible k-points): 9 s on 4 vCPUs (Intel Xeon).", "Together these used 89 vCPU-minutes."]}}